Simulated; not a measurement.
{"formula": "PrAgSn", "space_group": "P6_3mc", "property": "Bader charges", "method": {"name": "r²SCAN, with Bader's analysis of the density", "program": "our DFT code", "known_error": "In our tests on ten compounds of lanthanides with 4f in the core, our DFT code's charge on the lanthanide was 0.03 to 0.08 e higher than VASP's, and no other element's differed by more."}, "notes": ["A Bader charge is not an oxidation state: in a salt it's usually smaller, and in an alloy it also counts how the atoms share the space.", "Our own script averages the atoms' charges, and gives any maximum of the density on a bond between two like atoms of a non-metal or metalloid to those atoms.", "Electrons between the atoms, as in an electride, count as an atom's unless the density has a maximum there.", "The values leave out spin–orbit coupling.", "The remaining notes are on the crystal's structure and ground state.", "Pr is calculated as trivalent, with its 4f electrons held in the core, so their moment and levels are left out. Its PAW file is pslibrary's, regenerated with an added f projector that was set by agreement with VASP.", "The ground state's values with spin–orbit coupling are our DFT code's without it, plus the changes that VASP finds in r²SCAN, since our DFT code can't add it with our PAW files that hold 4f electrons in the core."], "caution": "The crystal's structure or ground state is in some doubt; see the notes after the results.", "values": {"mean_charges_e": {"Pr": 1.49, "Ag": -0.69, "Sn": -0.81}, "mean_basin_volumes_Å3": {"Pr": 22.4, "Ag": 24.4, "Sn": 30.7}}, "structure": {"cell": {"a": 4.798, "c": 7.776}, "sites": [["Pr", "2a", 0, 0, 0], ["Ag", "2b", "1/3", "2/3", 0.199], ["Sn", "2b", "1/3", "2/3", 0.7795]], "relaxed_in": "r²SCAN", "starting_structure": "a calculated one from the Materials Project"}, "ground_state": {"method": "r²SCAN", "program": "our DFT code", "energy_above_hull_meV_per_atom": 0, "magnetic_order_without_4f_moments": "none"}, "notes_on_the_results": {"notes": ["The remaining notes are on the crystal's structure and ground state.", "Learned potentials relaxed some other structures of this formula and put them higher, and DFT didn't calculate them, so one may still be lower."]}, "run_times": {"this_property": ["Our DFT code, r²SCAN single point with Bader charges (6 atoms, 847 k-points): 18 s on 4 vCPUs (AMD EPYC)."]}}